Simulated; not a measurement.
{"formula": "Y2CuAl3", "space_group": "Cm", "property": "Bader charges", "method": {"name": "r²SCAN, with Bader's analysis of the density", "program": "our DFT code", "known_error": "In our tests on over 100 crystals, our DFT code's and VASP's mean charges of an element differed by 0.01 e in the median, and by about 0.3 e at most, in perchlorates, where our DFT code's match a calculation with all the electrons."}, "notes": ["Sites are numbered by element in the order of the structure's list, and are given only where an element's atoms differ by 0.05 e or more.", "A Bader charge is not an oxidation state: in a salt it's usually smaller, and in an alloy it also counts how the atoms share the space.", "Our own script averages the atoms' charges, and gives any maximum of the density on a bond between two like atoms of a non-metal or metalloid to those atoms.", "Electrons between the atoms, as in an electride, count as an atom's unless the density has a maximum there."], "caution": "The crystal's structure or ground state is in some doubt; see the notes after the results.", "structure": {"cell": {"a": 10.401, "b": 4.444, "c": 7.177, "beta": 132.79}, "sites": [["Y", "2a", 0, 0, 0], ["Y", "2a", 0.0795, 0, 0.5789], ["Cu", "2a", 0.3687, 0, 0.5592], ["Al", "2a", 0.374, 0, 0.1804], ["Al", "2a", 0.6868, 0, 0.9732], ["Al", "2a", 0.7107, 0, 0.4053]], "relaxed_in": "r²SCAN", "starting_structure": "a calculated one from the Alexandria database"}, "values": {"mean_charges_e": {"Y": 1.53, "Cu": -1.64, "Al": -0.47}, "charges_of_unlike_sites_e": {"Al1": -0.77, "Al2": -0.57, "Al3": -0.08}, "mean_basin_volumes_Å3": {"Y": 16.7, "Cu": 23.9, "Al": 21.4}}, "ground_state": {"method": "r²SCAN", "program": "our DFT code", "energy_above_hull_meV_per_atom": 32, "magnetic_order": "ferromagnetic"}, "notes_on_the_results": {"notes": ["The remaining notes are on the crystal's structure and ground state.", "Learned potentials relaxed some other structures of this formula and put them higher, and DFT didn't calculate them, so one may still be lower.", "DFT often gives a metal weak moments that the real one lacks, so this one's may not be real."]}, "run_times": {"this_property": ["Our DFT code, r²SCAN single point with Bader charges (6 atoms, 768 k-points, spin-polarised): 36 s on 16 vCPUs (AMD EPYC)."]}}